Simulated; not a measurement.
{"formula": "Rb3LaSm2Te6", "space_group": "C2/m", "property": "effective masses", "method": {"name": "r²SCAN+rVV10 without spin–orbit coupling or phonons, as the bare bands' conductivity masses, averaged over each edge's carriers at 300 K", "program": "Our DFT code and BoltzTraP2 26.3.1", "known_error": "We have no test with 4f electrons in the core, and in our tests against HSE06 with spin–orbit coupling, r²SCAN's mean masses were 8% off for the electrons of 12 semiconductors and 13% off for the holes of nine, which were mostly too light."}, "notes": ["A carrier's mass is the harmonic mean over directions.", "The distance to the next band is the least at one k-point, among the states within 0.1 eV of the edge.", "Spin–orbit coupling on its heavy atoms can change the masses markedly.", "Real 4f levels, which are left out, can lie within the gap, and then take the place of a band edge.", "Coordinates of k are in the reciprocal axes of the conventional cell.", "The remaining notes are on the crystal's structure and ground state.", "Sm is calculated as trivalent, with its 4f electrons held in the core, so their moment and levels are left out. Its PAW file is pslibrary's, regenerated with an added f projector that was set by agreement with VASP.", "Sm's empty 4f level may really lie below the conduction band, and narrow the gap.", "The ground state leaves out spin–orbit coupling, which may narrow its gap.", "The gap in r²SCAN+rVV10 is typically 20 to 30% too narrow, by our tests."], "structure": {"cell": {"a": 7.98, "b": 13.823, "c": 8.846, "beta": 107.51}, "sites": [["Rb", "2a", 0, 0, 0], ["Rb", "4g", 0, 0.3354, 0], ["La", "2d", 0, 0.5, 0.5], ["Sm", "4h", 0, 0.167, 0.5], ["Te", "4i", 0.2284, 0, 0.7064], ["Te", "8j", 0.2394, 0.3299, 0.7073]], "relaxed_in": "r²SCAN+rVV10", "starting_structure": "a calculated one from the Alexandria database"}, "values": {"electron_mass_mₑ": 0.53, "electron_masses_by_direction_mₑ": {"along b": 0.46, "along a": 0.47, "normal to the ab plane": 0.71}, "electron_density_of_states_mass_mₑ": 1.4, "effective_density_of_conduction_states_at_300_K_per_cm3": 3.9e+19, "conduction_bottom_at": "zone-boundary point k = (0, 1, 0)", "distance_to_the_next_conduction_band_eV": 0.19, "hole_mass_mₑ": 0.62, "hole_masses_by_direction_mₑ": {"along b": 0.45, "along a": 0.45, "normal to the ab plane": 2.5}, "hole_density_of_states_mass_mₑ": 1.2, "effective_density_of_valence_states_at_300_K_per_cm3": 3.2e+19, "valence_top_at": "Γ", "distance_to_the_next_valence_band_eV": 0.0}, "ground_state": {"method": "r²SCAN+rVV10", "program": "our DFT code", "energy_above_hull_meV_per_atom": 2, "magnetic_order_without_4f_moments": "none"}, "notes_on_the_results": {"notes": ["Two bands meet at the valence top, to within 5 meV."]}, "run_times": {"this_property": ["Our DFT code, r²SCAN+rVV10 single point with band energies, 6 runs (12 atoms, 3×3×3 k-mesh): from 11 s (bands at 38 k-points) to 47 s (bands at 320 k-points) on 16 vCPUs, summing to 2.9 min.", "BoltzTraP2, band interpolation and Boltzmann transport (12 atoms, 6 bands, 771 irreducible k-points): 22 s on 4 vCPUs (AMD EPYC).", "Together these used 48 vCPU-minutes."]}}